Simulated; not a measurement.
{"formula": "Na3LiHf2O6", "space_group": "C2/m", "property": "orbital make-up of the electronic states", "method": {"name": "r²SCAN, with Löwdin's projections of the states", "program": "our DFT code", "known_error": "In our tests on 61 crystals, our DFT code and VASP agreed within 0.05 eV on a centre and 1 point on a share nine times in ten, but another choice of orbitals often changes a share by 10 to 60% of itself, and typically moves a centre by 0.1 eV, or by 0.3 for an early metal's d and 0.7 for a metal's p."}, "notes": ["Our DFT code projects the states on free atoms' orbitals, made orthogonal by Löwdin's method, and our own script averages over energy, so counts and shares are approximate.", "A shell's centre is the mean energy of the middle 80% of its filled states, over all its element's atoms, and its marks are the means around their 10% and 90% points. Its count includes its share of the bonds, so a formally empty shell has one too.", "What a shell has below the lowest energy that is counted, as in the 2s bands of N, O and F, is left out, so its count can be short.", "Energies are from the valence-band top, and states are counted down to −12 eV. A shell may have gaps between its marks, so its centre is a mean and needn't be a level. Weight in a distant band can pull a mark far out, and the centre too.", "The shares of the highest filled and the lowest empty state are means over any states that are degenerate with them. Those within 0.3 eV can differ, since a flatter band nearby can outweigh that state.", "The rest of the states lies in shells that aren't named, such as most elements' outer s, or in no orbital, as between the atoms. Most metals' empty p shells aren't projected on, so their neighbours' counts and shares take in part of that weight.", "These states are calculated without spin–orbit coupling, which would split Hf 5d.", "The remaining notes are on the crystal's structure and ground state.", "The gap in r²SCAN is typically 20 to 30% too narrow, by our tests."], "values": {"filled_shells": {"Hf 5d": {"electrons_per_atom": 1.8, "centre_eV": -2.58, "lower_mark_eV": -3.4, "upper_mark_eV": -1.3}, "O 2p": {"electrons_per_atom": 5.1, "centre_eV": -1.52, "lower_mark_eV": -3.1, "upper_mark_eV": -0.3}}, "shares_within_0.3_eV_of_the_valence_band_top_percent": {"O 2p": 97, "Hf 5d": 1, "the rest": 3}, "shares_within_0.3_eV_of_the_conduction_band_bottom_percent": {"Hf 5d": 74, "O 2p": 16, "the rest": 9}, "shares_of_the_highest_filled_state_percent": {"O 2p": 97, "the rest": 2}, "shares_of_the_lowest_empty_state_percent": {"Hf 5d": 73, "O 2p": 13, "the rest": 14}}, "structure": {"cell": {"a": 5.485, "b": 9.483, "c": 5.713, "beta": 108.71}, "sites": [["Na", "2a", 0, 0, 0], ["Na", "4g", 0, 0.3431, 0], ["Li", "2d", 0, 0.5, 0.5], ["Hf", "4h", 0, 0.1675, 0.5], ["O", "4i", 0.2127, 0, 0.7097], ["O", "8j", 0.2491, 0.3211, 0.7096]], "relaxed_in": "r²SCAN", "starting_structure": "a calculated one from the Alexandria database"}, "ground_state": {"method": "r²SCAN", "program": "our DFT code", "energy_above_hull_meV_per_atom": 4, "magnetic_order": "none"}, "run_times": {"this_property": ["Our DFT code, r²SCAN single point with density of states (12 atoms, 180 k-points, 1,440-point k-mesh for the density of states): 21 s on 16 vCPUs (AMD EPYC)."]}}